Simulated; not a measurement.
{"formula": "BaPd(IO3)4", "space_group": "P1", "property": "an insulator's gap by self-consistent GW, the same whatever the starting functional", "method": {"name": "QSGW, starting from the crystal as relaxed in r²SCAN", "program": "VASP 6.6.1; our DFT code", "as_run": ["QSGW, by VASP on top of our DFT code's G₀W₀, on the structure that r²SCAN relaxed in our DFT code, without spin–orbit coupling or phonons. Starting from HSE06, the levels and orbitals are iterated in both G and the screening."], "by_quantity": ["band gap, least direct gap: QSGW"], "in_general": "Quasiparticle self-consistent GW iterates the levels and orbitals until they reproduce themselves, so it doesn't depend on the starting functional. Its screening lacks the attraction between electrons and holes and is too weak, so its gaps were 0.55 eV wider than measured ones on average over 154 crystals (Großmann and colleagues, 2025). Spin–orbit coupling and phonons, which both narrow gaps, are left out. Our DFT code calculates the first step and VASP the further cycles. Our own scripts extrapolate the first step in plane waves and k-points, add the cycles' change, corrected for their coarse mesh, and interpolate onto denser bands."}, "notes": ["QSGW, by VASP on top of our DFT code's G₀W₀, on the structure that r²SCAN relaxed in our DFT code, without spin–orbit coupling or phonons. Starting from HSE06, the levels and orbitals are iterated in both G and the screening."], "structure": {"cell": {"a": 5.835, "b": 7.374, "c": 8.109, "alpha": 105.35, "beta": 94.36, "gamma": 112.66}, "sites": [["Ba", "1a", 0.0008, 0.0003, 0.0003], ["Pd", "1a", 0.2191, 0.9977, 0.4747], ["I", "1a", 0.3011, 0.6928, 0.6898], ["I", "1a", 0.3075, 0.6432, 0.1739], ["I", "1a", 0.6111, 0.3441, 0.848], ["I", "1a", 0.6823, 0.308, 0.3425], ["O", "1a", 0.0326, 0.3955, 0.0943], ["O", "1a", 0.0801, 0.7809, 0.5928], ["O", "1a", 0.111, 0.7894, 0.2356], ["O", "1a", 0.1692, 0.697, 0.8862], ["O", "1a", 0.2919, 0.2109, 0.7066], ["O", "1a", 0.3401, 0.2131, 0.3528], ["O", "1a", 0.424, 0.6436, 0.3865], ["O", "1a", 0.483, 0.3109, 0.0417], ["O", "1a", 0.5765, 0.9396, 0.774], ["O", "1a", 0.6306, 0.6018, 0.8781], ["O", "1a", 0.688, 0.0639, 0.2283], ["O", "1a", 0.8121, 0.3393, 0.5637]], "relaxed_in": "r²SCAN", "starting_structure": "a measured one from the Crystallography Open Database"}, "values": {"band_gap_by_QSGW_in_eV": 5.59, "least_direct_gap_by_QSGW_in_eV": 5.62}, "notes_on_the_results": {"notes": ["Band gap by QSGW: 5.59 eV, indirect, from the zone-boundary point k = (0, 0.5, −0.5) to the zone-boundary point k = (0.5, 0, −0.5). The least direct gap is 5.62 eV, at the zone-boundary point k = (0, 0.5, −0.5). Other k-points, in another valley or along a flat band, lie so near an edge in energy that whether the gap is direct is too close to tell. Taken at face value, the valence band is about as high at the zone-boundary point k = (0, 0, 0.5) as at the zone-boundary point k = (0, 0.5, −0.5), and the conduction band is 0.01 eV higher at a point near k = (0.29, 0.33, −0.4) than at the zone-boundary point k = (0.5, 0, −0.5). Here k is in the reciprocal axes of the conventional cell.", "Between the two edge states HSE06 gives a gap of 4.02 eV, one step of GW from it gives 4.94 and QSGW gives 5.59.", "Spin–orbit coupling narrows r²SCAN's gap by 0.07 eV, which isn't included."], "on_the_method": {"caveats": ["The numerical error is about ±0.13 eV, its largest part from the first step's extrapolations."], "uncertainty_of_the_calculation": {"band gap": "0.13 eV"}}}, "run_times": {"this_calculation": ["Our DFT code, G₀W₀@HSE06 quasiparticle energies with their ground state, 2 runs (18 atoms, 775 bands, 100 eV screening cutoff): 60 s (8 k-points) and 73 s (18 k-points) on 16 vCPUs (AMD EPYC).", "Our DFT code, G₀W₀@r²SCAN quasiparticle energies with their ground state, 2 runs (18 atoms, 4 k-points): 35 s (775 bands, 100 eV screening cutoff) and 78 s (827 bands, 105 eV screening cutoff) on 4 vCPUs (Intel Xeon).", "Our DFT code, G₀W₀@r²SCAN quasiparticle energies with their ground state (18 atoms, 4 k-points, 1,548 bands, 165 eV screening cutoff): 38 s on 16 vCPUs (AMD EPYC).", "Our DFT code, G₀W₀@r²SCAN quasiparticle energies with their ground state (18 atoms, 4 k-points, 2,980 bands, 260 eV screening cutoff): 2.5 min on 60 vCPUs (AMD EPYC).", "Our DFT code, r²SCAN single point with band energies, 3 runs (18 atoms, 36 k-points): from 16 s (bands at 2 k-points) to 28 s (bands at 3 k-points) on 4 vCPUs, summing to 71 s.", "Our DFT code, r²SCAN+SOC single point with band energies (18 atoms, 36 k-points, with a search for the band edges over many further k-points): 29 s on 16 vCPUs (AMD EPYC)."]}}